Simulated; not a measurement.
{"formula": "HfZr3Ge2C2", "space_group": "P3m1", "property": "plasma frequency and Fermi velocity", "method": {"name": "r²SCAN", "program": "The DFT code and BoltzTraP2 26.3.1", "known_error": "In our tests on 28 metals, its plasma frequencies missed the measured ones by 13% in the median and were mostly too high, most of all in the magnets Fe and FeSn, at 1.7 and 2.6 times the measured."}, "notes": ["BoltzTraP2 interpolated the bands from 492 irreducible k-points. The sums over the Fermi surface are at 300 K, without spin–orbit coupling. The plasma frequency is Drude's, unscreened. All electrons are taken to have one mean free path λ, which isn't calculated. Correlations that make electrons heavier are left out."], "structure": {"cell": {"a": 3.33, "c": 13.643}, "sites": [["Hf", "1a", 0, 0, 0], ["Zr", "1a", 0, 0, 0.3122], ["Zr", "1b", "1/3", "2/3", 0.4992], ["Zr", "1b", "1/3", "2/3", 0.8152], ["Ge", "1a", 0, 0, 0.6574], ["Ge", "1b", "1/3", "2/3", 0.1548], ["C", "1c", "2/3", "1/3", 0.4055], ["C", "1c", "2/3", "1/3", 0.9108]], "relaxed_in": "r²SCAN", "starting_structure": "a calculated one from the Open Quantum Materials Database"}, "values": {"plasma_frequency_eV": 4.43, "rms_fermi_velocity_1e5_m_per_s": 5.73, "resistivity_times_mean_free_path_1e-16_ohm_m2": 15.9, "lowest_plasma_frequency_eV": 3.17, "highest_plasma_frequency_eV": 4.93, "resistivity_times_mean_free_path_along_best_axis_1e-16_ohm_m2": 13.4, "resistivity_times_mean_free_path_along_worst_axis_1e-16_ohm_m2": 24.9}, "ground_state": {"method": "r²SCAN", "program": "dft", "energy_above_hull_meV_per_atom": 64, "magnetic_order": "none"}, "notes_on_the_results": {"notes": ["The plasma frequency is 4.93 eV in the ab plane and 3.17 along c, with a root mean square of 4.43. On their own k-mesh, these sums have 0.37 states per eV and atom at the Fermi level.", "The resistivity times λ is 13.4 × 10⁻¹⁶ Ω m² in the ab plane and 24.9 along c, with a harmonic mean of 15.9."]}, "run_times": {"this_property": ["r²SCAN single point with band energies (8 atoms, 432 k-points, bands at 88 k-points): 27 s on 4 vCPUs (AMD EPYC).", "r²SCAN single point with band energies, 4 runs (8 atoms, 432 k-points): from 12 s (bands at 181 k-points) to 23 s (bands at 320 k-points) on 16 vCPUs (AMD EPYC), summing to 64 s.", "BoltzTraP2, band interpolation and Boltzmann transport, 3 runs (8 atoms, 7 bands): from 8 s (492 irreducible k-points) to 10 s (88 irreducible k-points) on 4 vCPUs (AMD EPYC), summing to 27 s.", "Together these used 21 vCPU-minutes."]}}